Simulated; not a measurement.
{"step": "CH2NH2* → CH2* + NH2*", "face": "ε-TaN(10-11)", "about": "Part of a network of reactions for the thermal atomic layer deposition of TaN on itself. The slab was cut from the crystal at rev-vdW-DF2's lattice (a = 5.210, c = 2.913 Å), and is 9.2 Å thick, with its lowest 58% of atoms held and N outermost. In rev-vdW-DF2 it had the lowest surface energy of 12 endings with the film's own formula, of 4 low-index faces that aren't polar, each in its smallest cell. In rev-vdW-DF2's tests of this slab with Cl, CO and an adatom, a finer k-mesh than the energies' moved an energy of adsorption by up to 0.02 eV (0.7%), a wider cell (where the site was the same) by 0.006 eV (0.3%), and more held layers by 0.03 eV (1.1%), where the percentages are of those energies' mean size. Vibrations are taken on a rigid slab, so by the reduced mass the stretch of a bond to one of its N, other than H's, can be a quarter or more too low. The film is taken to be this form of the crystal, though it may grow in another, or be amorphous.", "method": "Plane-wave PAW DFT in our DFT code. rev-vdW-DF2 made the structures and vibrations, from starts that learned potentials proposed, and r²SCAN+rVV10, optB88-vdW and RPBE are single points on those structures. optB88-vdW is close kin to rev-vdW-DF2, so their agreement shows little, and RPBE has no dispersion, so it binds large fragments too weakly. A star marks what is adsorbed. Each fragment is alone in its cell on a clean face, where a film that grows is crowded and rough. Energies are electronic, with no zero-point energy unless they say so. The slab is Ta48N48, with its lowest 56 atoms held, in a cell of 1.12 nm² by 25 Å, with a dipole correction. Its k-mesh is 2×2 shifted for structures and 3×3 shifted for energies, which are extrapolated from a Gaussian smearing of 0.2 eV. Each energy had a search for lower electronic states. rev-vdW-DF2's also tested for a magnet, and the other methods have spin only where it found one. Wavenumbers are with the slab held still, so by the reduced mass the stretch of a bond to one of its atoms is too low, by up to about half where that atom is much the lighter. Reactants and products are each at their lowest found, and apart, from runs that aren't among those timed here. Atoms count as bonded within 1.22 times the sum of their covalent radii plus 0.1 Å, and hollows of different stacking aren't told apart.", "search": "The learned potential PET-MAD began 18 scans and 40 guesses with the bonds half made, and refined the lowest, which it also tried at 24 other places. Another learned potential climbed from 32 copies of the lowest tops. DFT tried 3 of the lowest paths, and a lower one may exist. Moves between sites and conformers are taken to be faster than the step. One calculator jumped between all these structures, which is the likely cause of any warning on its trajectory's energy.", "known_errors": ["Against 15 barriers of small molecules on Ru, Rh, Ir and NiAl, derived from measurements (three are those of functionals that match molecular beams, one of them RPBE), the mean absolute error was 0.41 eV (46% of the mean size) in rev-vdW-DF2, 0.50 (55%) in r²SCAN+rVV10, 0.35 (39%) in optB88-vdW and 0.16 (18%) in RPBE. On average rev-vdW-DF2 put the 7 from the gas 0.56 eV (77%) too low, the 5 splittings on the surface 0.29 eV (31%) too low and the 3 recombinations 0.28 eV (22%) too high. In rev-vdW-DF2, 29 differences between them of over 0.2 eV (0.87 on average) were 58% off, and 86% had the right sign. So rev-vdW-DF2 missed our pass mark (0.2 eV and 25%, with differences under 50% off and 85% right in sign). RPBE met it. Trends between faces are barely tested. No measured case had a halogen, a precursor or a large ligand, or was on Mo or a silicide.", "A random 162 steps were searched again on PET-MAD alone, about three times as hard and from another seed. In rev-vdW-DF2 its top was over 0.1 eV lower (about 14% of a typical barrier) in 24, and that much higher in 11. Only 10 of the lower ones were converged saddles that lead to the products, and those were at most 0.5 eV lower.", "As a test of the program alone, VASP made r²SCAN+rVV10 single points on the same structures for 1099 steps of smaller fragments without spin. Its barriers differed from our DFT code's by a mean 0.004 eV (0.6% of their mean size), and by at most 0.03."], "outcome": "The top is a saddle that was converged on DFT's forces, with a negative curvature along its mode. DFT relaxations from its two sides gave the structures before and after it. Those could stop at 0.05 eV/Å, so either may be a shelf and no true minimum.", "top_above_the_reactants_eV": {"rev-vdW-DF2": 1.02, "r²SCAN+rVV10": 1.07, "optB88-vdW": 0.96, "RPBE": 0.96, "range": "0.11 eV, 11% of their mean size (0.11 eV without RPBE)"}, "reaction_energy_eV": {"rev-vdW-DF2": -1.32, "r²SCAN+rVV10": -1.44, "optB88-vdW": -1.39, "RPBE": -1.32, "range": "0.12 eV, 9% of their mean size (0.12 eV without RPBE)", "signs": "agree"}, "rates": {"about": "By transition-state theory, at kT/h over the highest in free energy of the top and the two sides, with no tunnelling, diffusion or count of equivalent paths. Where two fragments meet, a constant is per site, and is to be multiplied by both coverages. The adsorbate's atoms vibrate harmonically on a rigid slab, with imaginary modes and those under 50 cm⁻¹ raised to that, which understates the entropy of what is loosely bound.", "°C": [200, 300, 400], "forward": {"rev-vdW-DF2_zero_point_change_to_the_top_eV": -0.15, "rev-vdW-DF2_prefactor_over_the_top_at_300_°C_per_s": "1.2e+13", "log10_rate_constant_per_s": {"rev-vdW-DF2": [3.6, 5.4, 6.6], "r²SCAN+rVV10": [3.1, 5.0, 6.2], "optB88-vdW": [4.3, 5.9, 7.1], "RPBE": [4.3, 5.9, 7.1], "range": [1.2, 0.9, 0.9], "range_without_RPBE": [1.2, 0.9, 0.9]}}, "backward": {"rev-vdW-DF2_zero_point_change_to_the_top_eV": 0.0, "rev-vdW-DF2_prefactor_over_the_top_at_300_°C_per_s": "1.4e+13", "log10_rate_constant_per_s": {"rev-vdW-DF2": [-11.9, -7.5, -4.4], "r²SCAN+rVV10": [-13.6, -8.9, -5.6], "optB88-vdW": [-12.0, -7.5, -4.4], "RPBE": [-11.2, -6.9, -3.9], "range": [2.4, 2.0, 1.7], "range_without_RPBE": [1.7, 1.4, 1.2]}}}, "in_rev-vdW-DF2": {"apart": {"CH2NH2*": "C to 2 Ta; N to 1 Ta", "CH2*": "C to 3 Ta; H to 1 Ta", "NH2*": "N to 2 Ta"}, "along_the_path": {"before": {"eV_against_the_top_on_the_structures_mesh": -0.75, "parting_C1–N4_Å": 1.49, "bonded": "C to 2 Ta; N to 1 Ta"}, "top": {"eV_against_the_top_on_the_structures_mesh": 0.0, "parting_C1–N4_Å": 2.05, "bonded": "C to 2 Ta; N to 1 Ta"}, "after": {"eV_against_the_top_on_the_structures_mesh": -1.19, "parting_C1–N4_Å": 3.56, "bonded": "C to 3 Ta; H to 1 Ta; N to 2 Ta"}}, "at_the_top": {"bonds_to_the_slab_Å": {"C1–Ta(s)": [2.3, 2.42], "N4–Ta(s)": [2.09]}, "own_bonds_Å": {"C1–H2": 1.1, "C1–H3": 1.1, "N4–H5": 1.02, "N4–H6": 1.02}, "bader_charge_e": -0.76, "bader_charges_e": {"C1": -0.55, "H2": 0.03, "H3": 0.05, "N4": -1.05, "H5": 0.38, "H6": 0.38}, "work_function_eV": {"clean": 4.28, "with_it": 3.74}, "d_band_centre_of_the_bonded_atoms_when_clean_eV": 0.88, "largest_move_of_a_slab_atom_Å": 0.18, "wavenumbers_cm-1": "446i 128 161 246 400 424 496 577 625 667 780 921 1299 1480 2929 3006 3397 3509", "structure_Å": "C1 0.00 0.00 0.96; H2 0.95 -0.36 1.39; H3 -0.79 -0.17 1.72; N4 0.10 1.96 1.56; H5 -0.87 2.08 1.84; H6 0.74 2.07 2.36; Ta(s) -1.30 -0.74 -0.78; Ta(s) 0.74 1.85 -0.42"}}, "run_times": ["a search for a fragment's poses with the learned potential PET-MAD (102 atoms): 158 s on 16 vCPUs (AMD EPYC).", "a search for a step's saddles with the learned potential PET-MAD (102 atoms): 798 s on 16 vCPUs (Intel Xeon).", "rev-vdW-DF2 search for a saddle and its ends in our DFT code, with the learned potential PET-MAD choosing the steps, 2 runs (102 atoms): 1,102 to 1,778 s each on 16 vCPUs (Intel Xeon).", "rev-vdW-DF2 relaxation of a slab in our DFT code (96 atoms): 72 s on 16 vCPUs (AMD EPYC).", "rev-vdW-DF2 single point on a slab in our DFT code, with a search for lower electronic states, 3 runs (96 to 102 atoms): 51 to 1,296 s each on 16 vCPUs (Intel Xeon).", "r²SCAN+rVV10 single point on a slab in our DFT code, with a search for lower electronic states, 2 runs (96 to 102 atoms): 337 to 514 s each on 16 vCPUs (AMD EPYC, Intel Xeon).", "optB88-vdW single point on a slab in our DFT code, with a search for lower electronic states, 2 runs (96 to 102 atoms): 78 to 301 s each on 16 vCPUs (AMD EPYC, Intel Xeon).", "RPBE single point on a slab in our DFT code, with a search for lower electronic states, 2 runs (96 to 102 atoms): 111 to 153 s each on 16 vCPUs (AMD EPYC, Intel Xeon).", "searches for saddles and their ends with a learned potential, and not DFT (102 atoms): 26 s on one shared H100.", "rev-vdW-DF2 force constants of an adsorbate by finite differences in our DFT code (102 atoms): 765 s on 16 vCPUs (AMD EPYC)."]}